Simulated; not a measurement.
{"material": "LaPt₂ on InGaAs₂(001)", "family": "metallic compounds on III–V and II–VI semiconductors", "design": {"semiconductor": "InGaAs2", "face": "(001)", "contact": "LaPt2"}, "name": "LaPt₂ on InGaAs₂(001)", "semiconductor": "InGaAs2", "semiconductor_face": "(001)", "contact": "LaPt2", "contact_structure": "relaxed from COD 1523578", "contact_space_group": "Fd-3m", "spin": "none, so any magnetic order is left out", "terminating_element": null, "segregated_element": null, "method": "Periodic cells of alternating semiconductor and contact, each with two interfaces and its own orientation of the contact, which takes the strain. The learned potential PET-MAD chose each cell's endings and arrangement. Our DFT code then relaxed all but the semiconductor's middle in r²SCAN (PAW, 480 eV). A barrier joins r²SCAN's Fermi level to the bulk's HSE06 band edges through the electrostatic potential in that middle, with spin–orbit coupling in the valence edge. It and the interface energy are means of the cell's two interfaces. The interface energy is against the bulk semiconductor and the strained contact, whose strain energy is the learned potential's, at the chemical potentials given, which are in the middle of any range that is left free, and against the pure element for any added atoms. That with no reservoir has each cell at the potentials that favour it least, of those that the two crystals allow with the difference between the two mixed elements held as given. A relaxation has settled once its forces are under 0.12 eV/Å and the next step promises under 0.03 eV, or once they are under 0.35 eV/Å and two steps have gained under 0.03 eV.", "check_against_measurements": {"summary": "This method failed its comparison with measurements on such contacts. Against 47 published barriers of cleanly laid contacts on III–V crystals, nearly all pure metals and two on an antimony-covered face, it was 0.30 eV off (root mean square), and 0.19 eV too low on average. The difference between two contacts on one crystal was 0.22 eV off, which is worse than the 0.17 eV of predicting none, though the difference between two semiconductors under one metal did beat that. These compounds, the ordered alloys and interface energies are unchecked. So these values are this method's, and aren't known to be a real contact's.", "properties": {}}, "notes": ["arsenic's chemical potential is against its layers as r²SCAN relaxed them, which lie much further apart than in grey arsenic", "every interface is clean and at 0 K; the search lets the outer 3 to 4 Å of each crystal mix, which for a reactive metal can take up most or all of the contact, as that may be only 11 Å thick", "the search is short and can miss the lowest arrangement, and the barriers have no image lowering or band bending", "the k-mesh is shifted to leave out the zone's centre, so states at a band's very edge aren't sampled; a negative barrier means that the Fermi level lies in the band, and its size is rough", "VASP supplied the band edges' small steps from the k-mesh to the true extrema, and the spin–orbit shift", "the two mixed elements' chemical potentials differ as the energies of formation of InAs and GaAs do, or as nearly as the contact allows", "InGaAs₂ is an ordered crystal, which stands for the alloy with equal parts"], "caution": "Some of these results are doubtful; see the notes after them.", "electron_barrier_eV": -0.34, "hole_barrier_eV": 0.86, "hse06_band_gap_eV": 0.52, "interface_energy_J_per_m2": 0.17, "interface_energy_with_no_reservoir_J_per_m2": 0.94, "values_are": "means over the cells", "cells_without_a_result": 0, "barrier_standard_error_eV": 0.3, "barrier_standard_error_is": "from the difference between a cell's two interfaces", "chemical_potentials_against_the_elements_eV": {"In": -0.36, "Ga": -0.49, "As": -0.36, "La": -1.74, "Pt": -0.87}, "cells": [{"contact_face": "(311)", "contact_strains_percent": [6.2, -3.9], "area_angstrom2": 51.8, "formula": "As24Ga11In12La14Pt22", "electron_barrier_eV": -0.38, "hole_barrier_eV": 0.9, "interface_energy_J_per_m2": 0.16, "rough_electron_barriers_at_the_semiconductors_upper_and_lower_faces_from_the_field_in_its_middle_eV": [-0.26, -0.51], "k_mesh": [6, 4, 1], "largest_force_eV_per_angstrom": 0.094, "relaxation_settled": true, "thickest_mixed_layer_angstrom": 5.3, "contact_atoms": 36, "contact_atoms_over_3.6_angstrom_from_the_semiconductors": 15, "structure_from_the_learned_potential": {"lattice_angstrom": [[4.154, 4.154, 0.0], [-8.308, 4.154, 0.0], [-4.54, 1.049, 38.263]], "species": ["Pt", "Pt", "Pt", "La", "Pt", "La", "As", "La", "As", "Pt", "In", "La", "As", "In", "Pt", "In", "La", "La", "As", "As", "As", "Ga", "Ga", "Ga", "As", "As", "As", "In", "In", "In", "As", "As", "As", "Ga", "Ga", "Ga", "As", "As", "As", "In", "In", "In", "As", "As", "As", "Ga", "Ga", "Ga", "As", "As", "As", "In", "In", "In", "As", "As", "As", "La", "Ga", "Ga", "Pt", "Pt", "La", "Pt", "Pt", "Pt", "Pt", "Pt", "La", "La", "Pt", "La", "Pt", "Pt", "Pt", "La", "Pt", "La", "Pt", "Pt", "Pt", "La", "Pt"], "cartesian_positions_angstrom": [[-5.651, 6.78, -17.24], [0.633, 0.57, -17.262], [-1.844, 4.515, -17.126], [-4.64, 3.451, -17.044], [0.241, 3.038, -15.928], [2.271, 5.285, -15.759], [-6.366, 5.398, -15.11], [-3.52, 6.666, -14.96], [-0.784, 5.081, -14.946], [-2.201, 5.118, -12.825], [-4.089, 3.162, -13.236], [0.366, 2.863, -12.877], [3.042, 4.389, -12.751], [-4.62, 6.004, -11.813], [-0.359, 5.899, -10.982], [-2.248, 3.68, -10.519], [2.055, 4.34, -9.768], [-6.192, 3.933, -9.754], [0.038, 2.11, -8.956], [-4.184, 6.218, -8.86], [0.062, 6.239, -8.566], [-4.067, 4.246, -7.28], [0.004, 0.032, -7.294], [-0.072, 4.065, -7.297], [-6.211, 4.161, -5.966], [2.061, 4.149, -5.966], [-2.066, 4.155, -5.902], [-2.077, 6.231, -4.323], [2.077, 2.077, -4.323], [-2.077, 2.077, -4.323], [0.0, 6.231, -2.726], [-4.154, 6.231, -2.726], [0.0, 2.077, -2.726], [-4.154, 4.154, -1.363], [0.0, 0.0, -1.363], [0.0, 4.154, -1.363], [-6.231, 4.154, 0.0], [2.077, 4.154, 0.0], [-2.077, 4.154, 0.0], [-2.077, 6.231, 1.597], [2.077, 2.077, 1.597], [-2.077, 2.077, 1.597], [0.0, 6.231, 3.195], [-4.154, 6.231, 3.195], [0.0, 2.077, 3.195], [-4.154, 4.154, 4.557], [0.0, 0.0, 4.557], [0.0, 4.154, 4.557], [-6.253, 4.192, 5.968], [2.094, 4.224, 5.956], [-2.074, 4.064, 5.895], [-2.055, 6.136, 7.396], [2.094, 2.189, 7.546], [-2.068, 2.108, 7.647], [-4.221, 2.162, 9.16], [-4.085, 5.926, 9.179], [0.04, 2.129, 9.315], [-6.414, 4.096, 10.143], [-0.869, 4.573, 10.696], [-4.981, 7.04, 11.307], [-3.171, 4.963, 11.625], [0.795, 2.909, 11.649], [-2.095, 1.672, 11.682], [-0.87, 6.761, 12.103], [-5.705, 5.246, 12.927], [-3.794, 3.763, 14.138], [0.175, 1.595, 14.078], [2.132, 3.619, 14.002], [-3.216, 6.97, 14.044], [-0.813, 4.51, 13.881], [-2.257, 1.887, 15.221], [-5.574, 5.183, 16.081], [3.61, 4.292, 16.312], [-0.503, 6.453, 16.454], [-2.558, 4.316, 16.523], [0.428, 3.415, 16.75], [-2.971, 6.778, 17.514], [-2.194, 1.897, 18.369], [-1.225, 5.129, 18.792], [2.867, 2.962, 18.611], [0.771, 0.888, 18.66], [-4.526, 4.274, 19.28], [0.511, 3.319, 19.908]]}, "structure_relaxed_in_r2scan": {"lattice_angstrom": [[4.154, 4.154, 0.0], [-8.308, 4.154, 0.0], [-4.541, 1.046, 38.311]], "species": ["Pt", "Pt", "Pt", "La", "Pt", "La", "As", "La", "As", "Pt", "In", "La", "As", "In", "Pt", "In", "La", "La", "As", "As", "As", "Ga", "Ga", "Ga", "As", "As", "As", "In", "In", "In", "As", "As", "As", "Ga", "Ga", "Ga", "As", "As", "As", "In", "In", "In", "As", "As", "As", "Ga", "Ga", "Ga", "As", "As", "As", "In", "In", "In", "As", "As", "As", "La", "Ga", "Ga", "Pt", "Pt", "La", "Pt", "Pt", "Pt", "Pt", "Pt", "La", "La", "Pt", "La", "Pt", "Pt", "Pt", "La", "Pt", "La", "Pt", "Pt", "Pt", "La", "Pt"], "cartesian_positions_angstrom": [[-5.669, 6.792, -17.323], [0.574, 0.576, -17.348], [-1.86, 4.506, -17.22], [-4.621, 3.545, -17.032], [0.179, 3.043, -15.977], [2.213, 5.298, -15.867], [-6.413, 5.5, -15.174], [-3.545, 6.78, -15.012], [-0.792, 5.17, -15.082], [-2.13, 5.394, -12.875], [-4.045, 3.236, -13.341], [0.355, 2.925, -12.935], [3.014, 4.45, -12.816], [-4.695, 6.02, -11.904], [-0.192, 6.019, -10.966], [-2.262, 3.968, -10.583], [2.046, 4.394, -9.854], [-6.184, 3.828, -9.895], [0.042, 2.074, -8.891], [-4.2, 6.188, -8.796], [0.108, 6.205, -8.483], [-4.089, 4.211, -7.246], [0.007, 0.022, -7.26], [-0.086, 4.045, -7.275], [-6.218, 4.153, -5.93], [2.061, 4.139, -5.942], [-2.079, 4.148, -5.873], [-2.077, 6.231, -4.323], [2.077, 2.077, -4.323], [-2.077, 2.077, -4.323], [0.0, 6.231, -2.726], [-4.154, 6.231, -2.726], [0.0, 2.077, -2.726], [-4.154, 4.154, -1.363], [0.0, 0.0, -1.363], [0.0, 4.154, -1.363], [-6.231, 4.154, 0.0], [2.077, 4.154, 0.0], [-2.077, 4.154, 0.0], [-2.077, 6.231, 1.597], [2.077, 2.077, 1.597], [-2.077, 2.077, 1.597], [0.0, 6.231, 3.195], [-4.154, 6.231, 3.195], [0.0, 2.077, 3.195], [-4.154, 4.154, 4.557], [0.0, 0.0, 4.557], [0.0, 4.154, 4.557], [-6.263, 4.211, 5.961], [2.072, 4.295, 5.907], [-2.072, 4.089, 5.89], [-2.085, 6.153, 7.429], [2.059, 2.271, 7.493], [-2.129, 2.139, 7.682], [-4.272, 2.204, 9.228], [-4.171, 5.964, 9.064], [-0.003, 2.282, 9.301], [-6.487, 4.196, 10.111], [-0.811, 4.469, 10.645], [-4.816, 6.938, 11.31], [-3.019, 4.768, 11.777], [0.926, 2.907, 11.703], [-1.942, 1.56, 11.765], [-0.691, 6.79, 11.864], [-5.61, 5.204, 12.916], [-3.921, 3.602, 14.184], [0.232, 1.516, 14.056], [2.199, 3.534, 14.065], [-3.085, 6.928, 14.052], [-0.798, 4.473, 13.852], [-2.209, 1.839, 15.182], [-5.522, 5.178, 16.085], [3.663, 4.277, 16.322], [-0.468, 6.345, 16.452], [-2.57, 4.288, 16.462], [0.465, 3.355, 16.768], [-2.94, 6.747, 17.499], [-2.175, 1.863, 18.36], [-1.242, 5.037, 18.733], [2.912, 2.959, 18.634], [0.778, 0.858, 18.647], [-4.565, 4.194, 19.245], [0.524, 3.332, 19.884]]}}, {"contact_face": "(100)", "contact_strains_percent": [6.2, 6.2], "area_angstrom2": 69.0, "formula": "As32Ga16In14La18Pt30", "electron_barrier_eV": -0.3, "hole_barrier_eV": 0.82, "interface_energy_J_per_m2": 0.18, "rough_electron_barriers_at_the_semiconductors_upper_and_lower_faces_from_the_field_in_its_middle_eV": [0.29, -0.89], "k_mesh": [4, 4, 1], "largest_force_eV_per_angstrom": 0.064, "relaxation_settled": true, "thickest_mixed_layer_angstrom": 2.7, "contact_atoms": 48, "contact_atoms_over_3.6_angstrom_from_the_semiconductors": 24, "structure_from_the_learned_potential": {"lattice_angstrom": [[8.308, 0.0, 0.0], [0.0, 8.308, 0.0], [0.106, -2.667, 37.829]], "species": ["La", "La", "Pt", "Pt", "Pt", "Pt", "La", "La", "Pt", "Pt", "Pt", "Pt", "In", "In", "As", "As", "As", "As", "La", "La", "Ga", "Ga", "Ga", "Ga", "As", "As", "As", "As", "In", "In", "In", "In", "As", "As", "As", "As", "Ga", "Ga", "Ga", "Ga", "As", "As", "As", "As", "In", "In", "In", "In", "As", "As", "As", "As", "Ga", "Ga", "Ga", "Ga", "As", "As", "As", "As", "In", "In", "In", "In", "As", "As", "As", "As", "Ga", "Ga", "La", "La", "As", "As", "As", "As", "Pt", "Ga", "Pt", "Ga", "La", "La", "Pt", "Pt", "Pt", "Pt", "La", "La", "Pt", "Pt", "Pt", "Pt", "La", "La", "Pt", "Pt", "Pt", "Pt", "La", "La", "Pt", "Pt", "Pt", "Pt", "La", "La", "Pt", "Pt", "Pt", "Pt"], "cartesian_positions_angstrom": [[3.278, 3.346, -14.032], [7.442, 7.477, -14.052], [0.225, 4.336, -13.208], [4.382, 0.179, -13.187], [2.193, 6.435, -13.17], [6.327, 2.305, -13.177], [1.026, 1.439, -12.184], [5.203, 5.588, -12.172], [3.96, 2.112, -11.363], [8.145, 6.238, -11.333], [6.481, 8.442, -11.262], [2.287, 4.306, -11.226], [2.362, 6.872, -10.47], [6.482, 2.684, -10.46], [4.375, -0.023, -9.61], [0.189, 4.115, -9.627], [4.263, 4.196, -9.585], [0.119, 8.34, -9.589], [6.526, 6.235, -8.545], [2.372, 2.077, -8.556], [-0.188, 0.79, -7.182], [8.136, 3.399, -7.235], [3.982, -0.757, -7.231], [3.966, 4.945, -7.178], [6.109, 8.293, -5.996], [6.111, 4.166, -6.012], [1.956, 0.012, -6.012], [1.952, 4.139, -5.998], [6.231, 6.231, -4.323], [6.231, 2.077, -4.323], [2.077, 6.231, -4.323], [2.077, 2.077, -4.323], [0.0, 6.231, -2.726], [8.308, 2.077, -2.726], [4.154, 6.231, -2.726], [4.154, 2.077, -2.726], [0.0, 0.0, -1.363], [8.308, 4.154, -1.363], [4.154, 0.0, -1.363], [4.154, 4.154, -1.363], [6.231, 8.308, 0.0], [6.231, 4.154, 0.0], [2.077, 0.0, 0.0], [2.077, 4.154, 0.0], [6.231, 6.231, 1.597], [6.231, 2.077, 1.597], [2.077, 6.231, 1.597], [2.077, 2.077, 1.597], [0.0, 6.231, 3.195], [8.308, 2.077, 3.195], [4.154, 6.231, 3.195], [4.154, 2.077, 3.195], [0.0, 0.0, 4.557], [8.308, 4.154, 4.557], [4.154, 0.0, 4.557], [4.154, 4.154, 4.557], [6.23, 8.329, 5.914], [6.22, 4.129, 5.921], [2.079, 0.026, 5.93], [2.088, 4.114, 5.916], [2.186, 6.21, 7.461], [6.122, 6.234, 7.468], [6.326, 2.071, 7.563], [1.94, 2.083, 7.592], [0.006, 6.431, 8.848], [4.15, 1.986, 9.063], [4.168, 5.97, 9.269], [8.266, 2.169, 9.385], [3.922, 8.179, 10.147], [0.035, 4.486, 10.287], [0.103, 7.933, 11.364], [4.312, 3.605, 11.552], [6.575, 5.51, 11.972], [1.689, 4.895, 12.117], [2.91, 0.482, 12.35], [6.728, 1.561, 12.907], [-0.062, 5.546, 13.908], [1.979, 7.043, 13.789], [4.249, 1.702, 13.976], [6.398, 3.782, 14.104], [1.235, 2.689, 14.307], [5.544, 7.07, 14.397], [6.664, 1.569, 15.474], [4.418, 3.899, 15.591], [0.288, 7.84, 15.623], [2.272, 5.758, 15.788], [3.204, 0.581, 16.464], [7.547, 4.868, 16.75], [2.335, 3.601, 17.384], [6.43, 7.95, 17.406], [4.433, 5.895, 17.413], [0.257, 1.632, 17.403], [5.38, 2.66, 18.208], [1.302, 6.937, 18.435], [6.439, 5.921, 19.312], [2.313, 1.614, 19.246], [0.29, 3.665, 19.289], [4.378, 7.949, 19.224], [7.446, 0.669, 20.172], [3.37, 4.752, 20.119], [6.452, 3.75, 21.0], [2.362, 7.894, 21.104], [0.272, 5.801, 21.05], [4.418, 1.71, 21.035], [1.278, 2.694, 21.966], [5.399, 6.847, 21.981], [2.318, 5.844, 22.913], [6.465, 1.737, 22.91], [4.389, 3.773, 22.842], [0.223, 7.901, 22.839]]}, "structure_relaxed_in_r2scan": {"lattice_angstrom": [[8.308, 0.0, 0.0], [0.0, 8.308, 0.0], [0.106, -2.566, 37.887]], "species": ["La", "La", "Pt", "Pt", "Pt", "Pt", "La", "La", "Pt", "Pt", "Pt", "Pt", "In", "In", "As", "As", "As", "As", "La", "La", "Ga", "Ga", "Ga", "Ga", "As", "As", "As", "As", "In", "In", "In", "In", "As", "As", "As", "As", "Ga", "Ga", "Ga", "Ga", "As", "As", "As", "As", "In", "In", "In", "In", "As", "As", "As", "As", "Ga", "Ga", "Ga", "Ga", "As", "As", "As", "As", "In", "In", "In", "In", "As", "As", "As", "As", "Ga", "Ga", "La", "La", "As", "As", "As", "As", "Pt", "Ga", "Pt", "Ga", "La", "La", "Pt", "Pt", "Pt", "Pt", "La", "La", "Pt", "Pt", "Pt", "Pt", "La", "La", "Pt", "Pt", "Pt", "Pt", "La", "La", "Pt", "Pt", "Pt", "Pt", "La", "La", "Pt", "Pt", "Pt", "Pt"], "cartesian_positions_angstrom": [[3.513, 3.324, -14.008], [7.338, 7.433, -14.146], [0.367, 4.066, -13.235], [4.303, 0.328, -13.265], [1.909, 6.471, -13.118], [6.352, 2.155, -13.386], [1.228, 1.266, -12.239], [4.668, 6.106, -11.996], [4.19, 2.003, -11.102], [7.583, 6.018, -11.702], [6.591, 8.708, -11.249], [2.402, 4.142, -11.327], [1.737, 6.596, -10.306], [6.77, 3.35, -11.024], [4.189, -0.186, -9.736], [0.4, 4.162, -9.34], [4.342, 4.144, -9.644], [0.081, 8.61, -9.525], [6.65, 6.279, -8.789], [2.476, 2.076, -8.494], [-0.173, 0.838, -7.095], [8.193, 3.403, -7.063], [3.993, -0.795, -7.3], [4.032, 4.926, -7.25], [6.089, 8.288, -5.995], [6.119, 4.174, -5.966], [1.984, -0.003, -5.989], [2.043, 4.143, -5.94], [6.231, 6.231, -4.323], [6.231, 2.077, -4.323], [2.077, 6.231, -4.323], [2.077, 2.077, -4.323], [0.0, 6.231, -2.726], [8.308, 2.077, -2.726], [4.154, 6.231, -2.726], [4.154, 2.077, -2.726], [0.0, 0.0, -1.363], [8.308, 4.154, -1.363], [4.154, 0.0, -1.363], [4.154, 4.154, -1.363], [6.231, 8.308, 0.0], [6.231, 4.154, 0.0], [2.077, 0.0, 0.0], [2.077, 4.154, 0.0], [6.231, 6.231, 1.597], [6.231, 2.077, 1.597], [2.077, 6.231, 1.597], [2.077, 2.077, 1.597], [0.0, 6.231, 3.195], [8.308, 2.077, 3.195], [4.154, 6.231, 3.195], [4.154, 2.077, 3.195], [0.0, 0.0, 4.557], [8.308, 4.154, 4.557], [4.154, 0.0, 4.557], [4.154, 4.154, 4.557], [6.234, 8.315, 5.904], [6.226, 4.126, 5.912], [2.08, 0.022, 5.927], [2.086, 4.112, 5.92], [2.172, 6.208, 7.487], [6.134, 6.222, 7.49], [6.358, 2.059, 7.557], [1.95, 2.073, 7.614], [0.0, 6.426, 8.874], [4.186, 1.972, 9.022], [4.165, 5.946, 9.246], [8.276, 2.158, 9.385], [3.981, 8.166, 10.176], [0.028, 4.477, 10.351], [0.082, 7.957, 11.39], [4.294, 3.58, 11.508], [6.552, 5.463, 12.03], [1.734, 4.893, 12.133], [2.876, 0.509, 12.326], [6.702, 1.59, 12.876], [-0.078, 5.566, 13.956], [1.974, 7.058, 13.799], [4.171, 1.706, 14.038], [6.323, 3.785, 14.109], [1.211, 2.66, 14.277], [5.571, 7.133, 14.362], [6.656, 1.59, 15.471], [4.355, 3.958, 15.616], [0.278, 7.896, 15.579], [2.23, 5.788, 15.828], [3.175, 0.561, 16.452], [7.559, 4.863, 16.736], [2.22, 3.609, 17.37], [6.464, 7.99, 17.404], [4.456, 6.028, 17.333], [0.237, 1.632, 17.413], [5.345, 2.673, 18.144], [1.205, 7.054, 18.474], [6.421, 5.937, 19.258], [2.302, 1.631, 19.248], [0.233, 3.613, 19.341], [4.398, 8.04, 19.199], [7.379, 0.767, 20.224], [3.297, 4.766, 20.01], [6.343, 3.818, 20.988], [2.453, 7.963, 21.172], [0.288, 5.789, 20.991], [4.396, 1.793, 21.054], [1.334, 2.667, 22.036], [5.352, 6.852, 21.876], [2.27, 5.859, 22.883], [6.614, 1.77, 22.863], [4.273, 3.865, 22.854], [0.245, 7.864, 22.766]]}}], "notes_on_the_results": {"notes": ["at electron barriers under 0.17 eV the Fermi level is inside r²SCAN's own conduction band, whose electrons may hold the barrier up", "in all of its cells the two crystals have mixed, so the interface isn't abrupt: the barrier there is that of the mixed layer found, and not of the contact's own crystal and face, and the interface energy includes the heat of that reaction, as far as this thin cell and short search let it go", "the search could add or remove atoms at the chemical potentials given, as if from a reservoir, and the interface energy includes what that gained; had the two crystals been their only source, with pure elements left over or the alloy's proportions shifted, the same cells would give 0.94 J/m², or less if those elements reacted in turn", "along (001) this ordered alloy is a stack of pure planes, and the search tried only three of each face's four endings, so which parent compound's layer meets the contact, and a surplus of up to a plane, may come from that limit or from only a slight preference", "the calculated gap is 0.2 to 0.4 eV narrower than the measured one"]}, "run_times": ["structure search with the learned potential PET-MAD, 3 runs (83 to 135 atoms): 372 to 695 s each on 16 vCPUs (AMD EPYC, Intel Xeon).", "r²SCAN relaxation in our DFT code, 2 runs (83 to 110 atoms): 104 to 336 s each on 16 vCPUs (AMD EPYC, Intel Xeon).", "r²SCAN single point in our DFT code (83 atoms): 541 s on 16 vCPUs (AMD EPYC).", "r²SCAN single point in our DFT code (110 atoms): 286 s on 16 vCPUs (Intel Xeon)."]}